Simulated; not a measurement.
{"formula": "NaTlFeCl5", "space_group": "C2/c", "property": "effective masses", "method": {"name": "r²SCAN+U+rVV10 without spin–orbit coupling or phonons, as the bare bands' conductivity masses, averaged over each edge's carriers at 300 K", "program": "The DFT code and BoltzTraP2 26.3.1"}, "notes": ["A carrier's mass is the harmonic mean over directions.", "The distance to the next band is the least at one k-point, among the states within 0.1 eV of the edge.", "The masses are averaged over magnetic domains.", "The moments are held in their order, which a real crystal may have lost at 300 K. Another order, even of nearly the same energy, can halve or double a heavy mass.", "Values are capped at 50 mₑ. A heavier mass is only rough, and the interpolation's noise can make it far too light.", "These masses can depend strongly on the U, and with the same U two codes differed by a quarter in one of our tests. Real carriers in such a crystal may hop as small polarons, which are left out.", "The remaining notes are on the crystal's structure and ground state.", "In our tests on five chlorides and bromides, the gap in r²SCAN with a U was up to 1.5 eV too narrow.", "r²SCAN+U+rVV10 can choose the wrong magnetic order, or give one to a crystal that really has none."], "caution": "Some of these results are doubtful; see the notes after them.", "values": {"electron_mass_mₑ": "over 50", "electron_masses_by_direction_mₑ": {"at 3° from [101]": "over 50", "along b": "over 50", "at 2° from [10−1]": "over 50"}, "electron_density_of_states_mass_mₑ": 23, "effective_density_of_conduction_states_at_300_K_per_cm3": 2.9e+21, "distance_to_the_next_conduction_band_of_its_spin_eV": 0.0, "hole_mass_mₑ": 15, "hole_masses_by_direction_mₑ": {"along b": 9.7, "at 5° from the normal to the ab plane": 17, "at 5° from a": 30}, "hole_density_of_states_mass_mₑ": 8.0, "effective_density_of_valence_states_at_300_K_per_cm3": 5.6e+20, "distance_to_the_next_valence_band_of_its_spin_eV": 0.0}, "structure": {"cell": {"a": 9.02, "b": 12.102, "c": 9.146, "beta": 113.69}, "sites": [["Na", "4a", 0, 0, 0], ["Tl", "4e", 0, 0.3278, 0.25], ["Fe", "4e", 0, 0.6764, 0.25], ["Cl", "4e", 0, 0.0939, 0.25], ["Cl", "8f", 0.121, 0.2178, 0.6327], ["Cl", "8f", 0.1716, 0.4269, 0.9433]], "relaxed_in": "r²SCAN+U+rVV10 (U = 2.5 eV on Fe)", "starting_structure": "a calculated one from the Alexandria database"}, "ground_state": {"method": "r²SCAN+U+rVV10", "program": "dft", "energy_above_hull_meV_per_atom": 52, "magnetic_order": "antiferromagnetic"}, "notes_on_the_results": {"notes": ["Electrons: 50 mₑ at 3° from [101], 180 along b and 400 at 2° from [10−1], with a harmonic mean of 110. Their density-of-states mass, with all bands and valleys, is 23.5 mₑ. At the edge's own wavevector, the next band of its spin lies 0.04 eV higher. Among the states within 0.1 eV of the edge, that vertical distance falls to zero.", "The magnetic cell is twice as large as the crystal's primitive cell. That folds the bands, so the next band can be the same one, brought from another wavevector.", "The interpolation failed our checks on a uniform k-mesh of 64 points, so these masses are from one of 160, with any finer points near the band edges.", "A check of the slopes at some points suggests that the interpolation makes the electrons about 8% too heavy."], "on_the_method": {"known_error": "We have no test on magnets or on bands as narrow as its electrons' and holes', whose masses depend strongly on the functional and the U, and whose real carriers often hop as small polarons."}}, "run_times": {"this_property": ["r²SCAN+U+rVV10 single point with band energies, 16 runs (32 atoms, 48 k-points, spin-polarised): from 17 s (bands at 1 k-point) to 4.7 min (bands at 265 k-points) on 16 vCPUs, summing to 39 min.", "BoltzTraP2, band interpolation and Boltzmann transport, 2 runs (32 atoms, 36 bands): 7 s (117 irreducible k-points) and 11 s (762 irreducible k-points) on 4 vCPUs (Intel Xeon).", "Together these used 10 vCPU-hours."]}}